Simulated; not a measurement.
{"formula": "CrGeON", "space_group": "P4/mmm", "property": "band gap", "method": {"name": "HSE06, without phonons or spin–orbit coupling", "program": "dft", "known_error": "In our tests HSE06 left no gap in two magnets that are measured to have one of about 1 eV or more."}, "notes": ["The calculation keeps the crystal's symmetry, so it could miss a gap that needs orbitals or charges to order, or atoms to pair.", "The remaining notes are on the crystal's structure and ground state.", "r²SCAN can give a metal moments that are too large, or that the real one lacks, and can choose the wrong order."], "caution": "The crystal's structure or ground state is in some doubt; see the notes after the results.", "values": {"band_gap_eV": 0.0}, "structure": {"cell": {"a": 3.144, "c": 4.319}, "sites": [["Cr", "1a", 0, 0, 0], ["Ge", "1d", 0.5, 0.5, 0.5], ["O", "1c", 0.5, 0.5, 0], ["N", "1b", 0, 0, 0.5]], "relaxed_in": "r²SCAN", "starting_structure": "a calculated one from the Open Quantum Materials Database"}, "ground_state": {"method": "r²SCAN", "program": "dft", "energy_above_hull_meV_per_atom": 745, "band_gap_eV": 0.0, "magnetic_order": "antiferromagnetic"}, "notes_on_the_results": {"notes": ["The remaining notes are on the crystal's structure and ground state.", "The crystal's relaxation moved far from the starting structure."]}, "run_times": {"this_property": ["HSE06 single point with band energies, 2 runs (8 atoms, 6×6×6 k-mesh, bands at 5 k-points, spin-polarised): 23 to 24 s each on 16 vCPUs (AMD EPYC).", "PBEsol+U single point, 2 runs (8 atoms, 32 k-points, spin-polarised): 4 to 5 s each on 4 vCPUs (AMD EPYC).", "PBEsol+U search for the lowest filling of the orbitals (8 atoms, 32 k-points, spin-polarised, light settings): 8 s on 4 vCPUs (AMD EPYC).", "Together these used 14 vCPU-minutes."]}}